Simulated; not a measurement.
{"fragment": "CH3CHCH", "formula": "C3H5", "face": "HfN(100)", "about": "Part of a network of reactions for the thermal atomic layer deposition of HfN on itself. The slab was cut from the crystal at rev-vdW-DF2's lattice (a = 4.529 Å), and is 6.9 Å thick, with its lowest 50% of atoms held and Hf and N outermost. In rev-vdW-DF2 it had the lowest surface energy of 6 endings with the film's own formula, of 6 low-index faces that aren't polar, each in its smallest cell. In rev-vdW-DF2's tests of this slab with Cl, CO and an adatom, a finer k-mesh than the energies' moved an energy of adsorption by up to 0.02 eV (1.1%), a wider cell (where the site was the same) by 0.01 eV (0.6%), and more held layers by 0.07 eV (3.0%), where the percentages are of those energies' mean size. Its low work function can bring the program's warning of density in the vacuum, but 7.5 Å more vacuum moved the energies of NH₃, NH₂ and Br by at most 0.001 eV (0.1% of their binding). Vibrations are taken on a rigid slab, so by the reduced mass the stretch of a bond to one of its N, other than H's, can be a quarter or more too low.", "method": "Plane-wave PAW DFT. rev-vdW-DF2 made the structures and vibrations, from starts that learned potentials proposed, and r²SCAN+rVV10, optB88-vdW and RPBE are single points on those structures. optB88-vdW is close kin to rev-vdW-DF2, so their agreement shows little, and RPBE has no dispersion, so it binds large fragments too weakly. A star marks what is adsorbed. Each fragment is alone in its cell on a clean face, where a film that grows is crowded and rough. Energies are electronic, with no zero-point energy unless they say so. The slab is Hf40N40, with its lowest 40 atoms held, in a cell of 1.03 nm² by 25 Å, with a dipole correction. Its k-mesh is 2×2 shifted for structures and 3×3 for energies, which are extrapolated from a Gaussian smearing of 0.2 eV. Each energy had a search for lower electronic states. rev-vdW-DF2's also tested for a magnet, and the other methods have spin only where it found one. Free molecules and solids were relaxed in rev-vdW-DF2 too, in cells and meshes of their own, and each method has one cutoff for them and the slab. Atoms count as bonded within 1.22 times the sum of their covalent radii plus 0.1 Å, and hollows of different stacking aren't told apart. Wavenumbers are with the slab held still, so by the reduced mass the stretch of a bond to one of its atoms is too low, by up to about half where that atom is much the lighter.", "search": "The learned potential PET-MAD relaxed 112 starts, which were made by docking it at random sites. It then tried 64 changes to the lowest. Another learned potential relaxed 144 more starts. DFT relaxed 5 of the proposed structures.", "known_errors": ["Against 9 binding energies of H, O and small molecules on Ru, Rh and Ir, derived from measurements, the mean absolute error was 0.33 eV (29% of the mean size) in rev-vdW-DF2, 0.49 (43%) in r²SCAN+rVV10, 0.33 (29%) in optB88-vdW and 0.29 (25%) in RPBE. In rev-vdW-DF2, all of them were too strong. RPBE's error is mostly that of NH₃ and two alkanes, which it binds too weakly or not at all. In rev-vdW-DF2, 7 differences between them of over 0.2 eV (0.61 on average) were 25% off, and 100% had the right sign. So rev-vdW-DF2 missed our pass mark (0.2 eV and 25%, with differences under 50% off and 85% right in sign). Trends between faces are barely tested. No measured case had a halogen, a precursor or a large ligand, or was on Mo or a compound.", "A random 75 early fragments were searched again, about three times as hard and from another seed. In rev-vdW-DF2 that found a state over 0.1 eV lower (3% of a mean formation energy) in 6 of them, by at most 0.8 eV. The larger ones among them had had about 50 to 65 starts on PET-MAD, where later ones have 112."], "formation_energy_eV": {"reaction": "3 CH4(g) → CH3CHCH* + 3.5 H2(g)", "rev-vdW-DF2": 2.43, "r²SCAN+rVV10": 2.5, "optB88-vdW": 2.25, "RPBE": 3.22, "range": "0.97 eV, 37% of their mean size (0.25 eV without RPBE)", "signs": "agree"}, "in_rev-vdW-DF2": {"bonded": "C to 1 Hf", "bonds_to_the_slab_Å": {"C1–Hf(s)": [2.28]}, "own_bonds_Å": {"C1–H2": 1.11, "C1–C3": 1.35, "C3–H4": 1.1, "C3–C5": 1.51, "C5–H6": 1.11, "C5–H7": 1.1, "C5–H8": 1.11}, "bader_charge_e": -0.68, "bader_charges_e": {"C1": -0.46, "H2": -0.04, "C3": -0.08, "H4": -0.01, "C5": -0.03, "H6": -0.03, "H7": 0.01, "H8": -0.03}, "work_function_eV": {"clean": 2.87, "with_it": 3.06}, "d_band_centre_of_the_bonded_atoms_when_clean_eV": 1.44, "largest_move_of_a_slab_atom_Å": 0.24, "wavenumbers_cm-1": "58 90 95 167 181 294 355 510 611 908 965 970 1003 1163 1298 1319 1416 1464 1539 2814 2855 2897 2965 3002", "poses_and_their_eV_above_it_on_the_structures_mesh": [["C to 1 Hf", 0.0], ["C to 2 Hf; C to 1 Hf", 0.04], ["C to 1 Hf", 0.08]], "structure_Å": "C1 0.00 0.00 2.38; H2 -0.31 0.92 2.92; C3 0.33 -1.00 3.22; H4 0.29 -0.86 4.31; C5 0.80 -2.38 2.80; H6 0.01 -2.89 2.21; H7 1.01 -3.04 3.65; H8 1.74 -2.32 2.21; Hf(s) -0.03 0.09 0.09"}, "run_times": ["a search for a fragment's poses with the learned potential PET-MAD (88 atoms): 456 s on 16 vCPUs (AMD EPYC).", "relaxations with a learned potential, and not DFT (88 atoms): 32 s on one shared H100.", "rev-vdW-DF2 relaxation of a slab, 6 runs (80 to 88 atoms): 41 to 379 s each on 16 vCPUs (AMD EPYC, Intel Xeon).", "rev-vdW-DF2 single point on a slab, with a search for lower electronic states, 4 runs (80 to 88 atoms): 50 to 641 s each on 16 vCPUs (AMD EPYC, Intel Xeon).", "r²SCAN+rVV10 single point on a slab, with a search for lower electronic states, 2 runs (80 to 88 atoms): 185 to 359 s each on 16 vCPUs (AMD EPYC, Intel Xeon).", "optB88-vdW single point on a slab, with a search for lower electronic states, 2 runs (80 to 88 atoms): 68 to 143 s each on 16 vCPUs (AMD EPYC, Intel Xeon).", "RPBE single point on a slab, with a search for lower electronic states, 2 runs (80 to 88 atoms): 60 to 77 s each on 16 vCPUs (AMD EPYC).", "rev-vdW-DF2 force constants of an adsorbate by finite differences in the DFT code, 2 runs (88 atoms): 558 to 660 s each on 16 vCPUs (AMD EPYC)."]}